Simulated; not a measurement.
{"formula": "GeF2", "space_group": "Pnma", "property": "band gap under pressure", "method": {"name": "r²SCAN+rVV10, from cells of slightly less and more volume with the shape and atoms relaxed, at 0 K", "program": "dft", "known_error": "In our tests of r²SCAN on nine mostly stiff crystals without moments, the gap's dE/d ln V was on average 1.0 eV from the measured one and its dE/dP 7 meV per GPa, though a soft crystal's error per GPa can be many times that."}, "notes": ["Its molecules, chains or layers are only weakly bound to one another, so the modulus, and any slope per GPa, is rough.", "The remaining notes are on the crystal's structure and ground state.", "The gap of a halide in r²SCAN+rVV10 is typically 25 to 35% too narrow, by our tests."], "caution": "Some of these results are doubtful; see the notes after them.", "structure": {"cell": {"a": 8.271, "b": 5.224, "c": 4.285}, "sites": [["Ge", "4c", 0.1131, 0.25, 0.2612], ["F", "4a", 0, 0, 0], ["F", "4c", 0.2781, 0.25, 0.9819]], "relaxed_in": "r²SCAN+rVV10", "starting_structure": "a calculated one from the Materials Project"}, "values": {"gap_slope_with_pressure_meV_per_GPa": 7.0, "gap_slope_with_log_volume_eV": -0.13, "least_direct_gap_slope_with_log_volume_eV": -0.24, "hydrostatic_bulk_modulus_GPa": 19.1}, "ground_state": {"method": "r²SCAN+rVV10", "program": "dft", "energy_above_hull_meV_per_atom": 28, "band_gap_eV": 4.47, "magnetic_order": "none"}, "notes_on_the_results": {"notes": ["With 2% less and more volume (steps of 0.02 in ln V), and the shape and atoms relaxed, the pressure changes by +0.41 and −0.35 GPa, which is a bulk modulus of 19.1 GPa. Each 1% of volume changes a by 0.36%, b by 0.16% and c by 0.48%.", "The r²SCAN+rVV10 gap changes by 0 meV when squeezed and by −6 meV when stretched, so dE/d ln V is −0.13 eV and dE/dP is 7.0 meV per GPa. The two sides differ, so that slope is rough.", "The least direct gap changes by +6 meV when squeezed and by −4 meV when stretched, so its dE/d ln V is −0.24 eV and its dE/dP is 12.6 meV per GPa.", "A slope of under 1 eV in the volume is within the method's error, so even its sign is unsure.", "The remaining notes are on the crystal's structure and ground state.", "Another structure of this formula, a measured one (COD 1528938) in space group P2_12_12_1, lies 7 meV per atom below the crystal."]}, "run_times": {"this_property": ["r²SCAN+rVV10 relaxation in a fixed cell, 6 runs (12 atoms, 210 k-points): from 6 s (1 step) to 12 s (5 steps) on 16 vCPUs (AMD EPYC), summing to 55 s.", "r²SCAN+rVV10 single point with band energies, 2 runs (12 atoms, 48 k-points): 12 s (bands at 62 k-points) and 14 s (bands at 61 k-points) on 4 vCPUs (AMD EPYC).", "r²SCAN+rVV10 single point with band energies (12 atoms, 48 k-points, bands at 61 k-points): 8 s on 16 vCPUs (AMD EPYC).", "Together these used 19 vCPU-minutes."]}}